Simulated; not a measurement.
{"formula": "Ta5Ru6Zn", "space_group": "Cmmm", "property": "orbital make-up of the electronic states", "method": {"name": "r²SCAN, with Löwdin's projections of the states", "program": "our DFT code", "known_error": "In our tests on 61 crystals, our DFT code and VASP agreed within 0.05 eV on a centre and 1 point on a share nine times in ten, but another choice of orbitals often changes a share by 10 to 60% of itself, and typically moves a centre by 0.1 eV, or by 0.3 for an early metal's d and 0.7 for a metal's p."}, "notes": ["Our DFT code projects the states on free atoms' orbitals, made orthogonal by Löwdin's method, and our own script averages over energy, so counts and shares are approximate.", "A shell's centre is the mean energy of the middle 80% of its filled states, over all its element's atoms, and its marks are the means around their 10% and 90% points. Its count includes its share of the bonds, so a formally empty shell has one too.", "In our tests against measurement (in arXiv:1505.05245 and arXiv:2007.11150), r²SCAN put the d states of Zn and Cd 1.6 to 3.2 eV too high.", "Energies are from the Fermi level, and states are counted down to −12 eV, or −17 for Ta 5d and Zn 3d. A shell may have gaps between its marks, so its centre is a mean and needn't be a level. Weight in a distant band can pull a mark far out, and the centre too.", "Densities of states are of both spins, and are converged to about 5%, except beside narrow peaks and in dips. Those at the Fermi level are averaged over about 0.1 eV, so beside a steep edge they take in its tail.", "The rest of the states lies in shells that aren't named, such as most elements' outer s, or in no orbital, as between the atoms. Most metals' empty p shells aren't projected on, so their neighbours' counts and shares take in part of that weight.", "These states are calculated without spin–orbit coupling, which would split Ta 5d."], "structure": {"cell": {"a": 4.366, "b": 13.1, "c": 6.41}, "sites": [["Ta", "2a", 0, 0, 0], ["Ta", "4i", 0, 0.3328, 0], ["Ta", "4j", 0, 0.339, 0.5], ["Ru", "4l", 0, 0.5, 0.2525], ["Ru", "8n", 0, 0.168, 0.2578], ["Zn", "2d", 0, 0, 0.5]], "relaxed_in": "r²SCAN", "starting_structure": "a calculated one from the Alexandria database"}, "values": {"filled_shells": {"Ta 5d": {"electrons_per_atom": 3.8, "centre_eV": -3.72, "lower_mark_eV": -5.8, "upper_mark_eV": -1.1}, "Ru 4d": {"electrons_per_atom": 7.4, "centre_eV": -3.54, "lower_mark_eV": -5.6, "upper_mark_eV": -1.7}, "Zn 3d": {"electrons_per_atom": 10.0, "centre_eV": -7.6, "lower_mark_eV": -7.7, "upper_mark_eV": -6.8}}, "states_at_the_fermi_level_per_eV_per_atom": 0.83, "mean_states_per_eV_per_atom_in_ranges_from_the_fermi_level": {"−1.5 to 0 eV": 0.33, "−0.3 to 0 eV": 0.54, "0 to 0.3 eV": 0.91, "0 to 1.5 eV": 1.19}, "shares_at_the_fermi_level_percent": {"Ta 5d": 46, "Ru 4d": 46, "the rest": 8}, "states_at_the_fermi_level_per_eV_per_atom_of_its_element": {"Ta 5d": 0.91, "Ru 4d": 0.76, "Zn 3d": 0.006}}, "ground_state": {"method": "r²SCAN", "program": "our DFT code", "energy_above_hull_meV_per_atom": 31, "magnetic_order": "none"}, "notes_on_the_results": {"notes": ["Within 1.5 eV of the Fermi level the density of states, per eV and atom and averaged over about 0.1 eV, is highest (1.44) at +0.75 eV. Within 1.5 eV of the Fermi level it is lowest (0.20) at −0.75 eV."]}, "run_times": {"this_property": ["Our DFT code, r²SCAN single point with density of states (12 atoms, 486 k-points, 2,560-point k-mesh for the density of states): 49 s on 16 vCPUs (AMD EPYC)."]}}